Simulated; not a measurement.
{"formula": "K3NbO(AsO4)2", "space_group": "Pnma", "property": "relaxed structure and formation energy", "method": {"name": "r²SCAN", "program": "dft", "known_error": "On oxides and halides in our tests, it missed measured formation enthalpies by 0.07 eV per atom and volumes by 1% on average. Its competing phases and elements may have used any of our builds. Put on one zero, their energies agreed within 0.13 meV per atom in nine of ten, but about one magnetic run in fifty ended in another state."}, "notes": ["A learned potential took the relaxation's first steps, and DFT finished it. No distortion of lower symmetry was looked for, except any that an order of spins or orbitals brings, so the crystal may be unstable against one.", "The hull is built from a list of measured and predicted phases of these elements, in the same method. Most of those were relaxed by a learned potential and then loosely by DFT, which in a few left the potential's cell as it was.", "In our tests the cohesive energies of 22 transition metals missed by 0.4 eV per atom on average, and a compound carries its elements' errors in proportion.", "A label such as K1 counts that element's sites, in the structure's order.", "The formation energy is relative to bcc K, bcc Nb, black As (not its usual form) and O₂ molecules.", "In a wide-gap oxide of Ti, V, Nb, Ta, Mo or W, the gap in r²SCAN is typically 0 to 15% below the measured edge of absorption, by our tests."], "structure": {"cell": {"a": 22.443, "b": 5.442, "c": 7.888}, "sites": [["K", "4c", 0.0325, 0.25, 0.1189], ["K", "4c", 0.2034, 0.25, 0.5216], ["K", "4c", 0.4018, 0.25, 0.8454], ["Nb", "4c", 0.355, 0.25, 0.3137], ["As", "4c", 0.0608, 0.25, 0.6383], ["As", "4c", 0.2085, 0.25, 0.0467], ["O", "4c", 0.011, 0.25, 0.7923], ["O", "4c", 0.039, 0.25, 0.4394], ["O", "4c", 0.1587, 0.25, 0.2015], ["O", "4c", 0.281, 0.25, 0.1008], ["O", "4c", 0.4079, 0.25, 0.4745], ["O", "8d", 0.1101, 0.005, 0.6612], ["O", "8d", 0.2007, 0.0043, 0.9127]], "relaxed_in": "r²SCAN", "before_relaxation": {"source": "a measured one from the Crystallography Open Database", "space_group": "Pnma", "cell": {"a": 22.389, "b": 5.436, "c": 7.87}, "sites": [["K", "4c", 0.033, 0.25, 0.1209], ["K", "4c", 0.2028, 0.25, 0.5212], ["K", "4c", 0.3997, 0.25, 0.8467], ["Nb", "4c", 0.3542, 0.25, 0.3156], ["As", "4c", 0.0615, 0.25, 0.6419], ["As", "4c", 0.2093, 0.25, 0.0464], ["O", "4c", 0.0115, 0.25, 0.796], ["O", "4c", 0.0413, 0.25, 0.445], ["O", "4c", 0.1603, 0.25, 0.199], ["O", "4c", 0.2829, 0.25, 0.103], ["O", "4c", 0.4061, 0.25, 0.479], ["O", "8d", 0.1104, 0.005, 0.667], ["O", "8d", 0.2019, 0.003, 0.914]]}}, "values": {"formation_energy_eV_per_atom": -2.062, "energy_above_hull_meV_per_atom": 0, "cohesive_energy_eV_per_atom": 4.75, "band_gap_eV": 3.83, "gap_is_direct": true, "least_direct_gap_eV": 3.83, "density_g_per_cm3": 3.48, "volume_Å3_per_atom": 16.06, "magnetic_order": "none", "dimensions_of_bonding": 3, "is_polar": false, "nearest_neighbours_Å": {"As–O": 1.64, "Nb–O": 1.74, "K–O": 2.53}, "neighbours": {"K1": "8 O at 2.53 to 3.24 Å [distorted KO₈ cube]", "K2": "9 O (7 at 2.70 to 2.81 and 2 at 3.36 Å) [2 more O at 3.74 to 3.75 Å]", "K3": "10 O at 2.68 to 3.52 Å", "Nb": "6 O (1 at 1.74, 4 at 2.00 to 2.02 and 1 at 2.36 Å) [NbO₆ octahedron, uneven bonds, angles 81 to 100°]", "As1 and As2": "4 O at 1.64 to 1.74 Å [AsO₄ tetrahedron, angles 100 to 120°]", "O1 and O3": "1 As at 1.65 Å and 4 K at 2.62 to 3.25 Å", "O2": "1 As at 1.64 Å and 4 K (1 at 2.53, 2 at 3.12 and 1 at 3.52 Å)", "O4": "1 As at 1.68 Å, 1 Nb at 2.36 Å (As–O–Nb 149°) and 3 K (2 at 2.81 and 1 at 3.38 Å)", "O5": "1 Nb at 1.74 Å and 4 K (1 at 2.89, 1 at 2.93 and 2 at 3.24 Å)", "O6": "1 As at 1.74 Å, 1 Nb at 2.00 Å (As–O–Nb 148°) and 2 K at 2.72 and 2.86 Å", "O7": "1 As at 1.71 Å, 1 Nb at 2.02 Å (As–O–Nb 147°) and 2 K at 2.70 and 3.36 Å"}, "shortest_distances_of_other_pairs_Å": {"K–As": 3.33, "K–K": 3.57, "K–Nb": 3.78}, "lowest_mixture_of_other_formulas": [{"formula": "K5As3O10", "space_group": "P2_12_12_1", "share_of_atoms": 0.48, "formation_energy_eV_per_atom": -1.796, "structure_is_from": "the Materials Project"}, {"formula": "K2Nb2O3(AsO4)2", "space_group": "P2_1", "share_of_atoms": 0.453, "formation_energy_eV_per_atom": -2.204, "structure_is_from": "the Materials Project"}, {"formula": "KNbO3", "space_group": "R3m", "share_of_atoms": 0.067, "formation_energy_eV_per_atom": -2.777, "structure_is_from": "the Materials Project"}], "energy_above_that_mixture_meV_per_atom": -15}, "measured": ["Measured at an unlisted temperature: a = 22.389 Å, b = 5.436 Å and c = 7.870 Å (Zid et al., Journal of Solid State Chemistry 82, 14, 1989; COD 1531024). The relaxed volume is 0.6% larger. In the measured cell, the relaxed fractional coordinates put every atom within 0.07 Å of its measured place.", "Measured: volume 15.96 Å³/atom (diffraction)."], "notes_on_the_results": {"notes": ["Through its 6 O, Nb shares corners with 5 As. Through its 4 O, As1 shares corners with 2 Nb. Through its 4 O, As2 shares corners with 3 Nb. That count leaves out K.", "Another structure of this formula, one built by analogy with a form of K₃NbP₂O₉, in space group P2_1/c, lies 1 meV per atom below the crystal, which counts as a tie, and has nearly the same volume.", "The relaxed crystal is itself among the listed phases, one from the Materials Project, and the Materials Project or the COD lists a sample in its space group.", "No moments survive from a start with parallel spins.", "The band gap is direct, at Γ."]}, "run_times": {"relaxation_and_ground_state": ["The learned potential PET-MAD, first guess at the structure, which DFT may not use (60 atoms): 24 s on 4 vCPUs (Intel Xeon).", "r²SCAN single point, 2 runs (60 atoms): 44 s (15 k-points, spin-polarised) and 96 s (48 k-points) on 4 vCPUs (Intel Xeon).", "r²SCAN relaxation (60 atoms, 15 k-points, 7 steps): 68 s on 4 vCPUs (Intel Xeon 6975P-C).", "r²SCAN single point with band energies, 2 runs (60 atoms, 15 k-points): 25 s (bands at 32 k-points) and 36 s (bands at 20 k-points) on 16 vCPUs.", "Together these used 32 vCPU-minutes."]}}